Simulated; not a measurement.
{"formula": "SbI3", "space_group": "R-3", "property": "the gap and the moments in a hybrid functional", "method": {"name": "a hybrid functional, starting from the crystal as relaxed in r²SCAN+rVV10", "program": "dft", "settings": {"hybrid": "B3LYP"}, "run_in": "B3LYP", "as_run": ["The DFT code calculated the crystal as relaxed in r²SCAN+rVV10, with no atom moved, in B3LYP, which has 20% exact exchange at every range, with parameters fitted to molecules."], "in_general": "Bands and any moments are made self-consistent in the hybrid from the ground state's magnetic order, with atoms held and without spin–orbit coupling. The less a crystal screens, the more exact exchange it needs. In our tests against 125 nonmagnetic solids' measured gaps, HSE06 was mostly nearer where PBE0 gave under 5 eV, which averaged 0.5 too wide. PBE0 was nearer above. Beyond 6.5 eV both fell short. The DFT code gives the levels and the moments, and our own scripts find the band edges among them.", "caveats": ["Spin–orbit coupling, which is left out, may narrow this gap. In our tests on 207 iodides, pooled over methods from PBE and r²SCAN to hybrids and G₀W₀, it took 0.2 eV off the gap in the median, and up to 0.5."]}, "notes": ["The DFT code calculated the crystal as relaxed in r²SCAN+rVV10, with no atom moved, in B3LYP, which has 20% exact exchange at every range, with parameters fitted to molecules."], "structure": {"cell": {"a": 7.423, "c": 20.701}, "sites": [["Sb", "6c", 0, 0, 0.1683], ["I", "18f", 0.0057, 0.3366, 0.919]], "relaxed_in": "r²SCAN+rVV10", "starting_structure": "a measured one from the Crystallography Open Database"}, "values": {"band_gap_by_B3LYP_in_eV": 3.03}, "notes_on_the_results": {"notes": ["Band gap (B3LYP): 3.03 eV, direct, at a point near k = (0, 0, 1.2). The conduction bands are as low at a point near k = (0.16, 0.15, 0.24), to within 0.01 eV. Spin–orbit coupling, which is left out, may narrow this gap. In our tests on 207 iodides, pooled over methods from PBE and r²SCAN to hybrids and G₀W₀, it took 0.2 eV off the gap in the median, and up to 0.5. r²SCAN+rVV10's own gap is 2.25 eV, from a point near k = (0, 0.05, 1.12) to a point near k = (0.16, 0.15, 0.24), and its least direct gap is 2.27 eV. Here k is in the reciprocal axes of the conventional cell."]}, "run_times": {"this_calculation": ["B3LYP single point with band energies (8 atoms, 3×3×3 k-mesh, bands at 8 k-points): 55 s on 16 vCPUs (AMD EPYC)."]}}